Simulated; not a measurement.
{"fragment": "Rh(CH2CHCHCH2)Cp", "formula": "RhC9H11", "covered_by": "CO*, 12 in the cell, or 7.6 a nm²", "abbreviations": {"Cp": "cyclopentadienyl, C5H5"}, "face": "Rh(111)", "about": "Part of a network of reactions for the thermal atomic layer deposition of Rh on itself. The slab was cut from the crystal at rev-vdW-DF2's lattice (a = 3.811 Å), and is 6.6 Å thick, with its lowest 50% of atoms held. In rev-vdW-DF2's tests of this slab with Cl, CO and an adatom, a finer k-mesh than the energies' moved an energy of adsorption by up to 0.01 eV (0.6%), a wider cell (where the site was the same) by 0.04 eV (2.1%), and more held layers by 0.06 eV (3.0%), where the percentages are of those energies' mean size. The clean slab has no moment in rev-vdW-DF2, but r²SCAN+rVV10 has a magnetic state that is 3 meV an atom lower, which isn't used.", "method": "Plane-wave PAW DFT in our DFT code. rev-vdW-DF2 made the structures and vibrations, from starts that learned potentials proposed, and r²SCAN+rVV10, optB88-vdW and RPBE are single points on those structures. optB88-vdW is close kin to rev-vdW-DF2, so their agreement shows little. RPBE has no dispersion, so it binds large fragments too weakly, to the slab and to each other. A star marks what is adsorbed. Energies are electronic, with no zero-point energy unless they say so. PET-MAD ran with D3 dispersion. The slab is Rh100, with its lowest 50 atoms held, in a cell of 1.57 nm² by 27.5 Å, with a dipole correction. Its k-mesh is 2×2 shifted for structures and 3×3 for energies, which are extrapolated from a Gaussian smearing of 0.2 eV. Each energy had a search for lower electronic states. rev-vdW-DF2's also tested for a magnet, and the other methods have spin only where it found one. In a bond or a structure the slab's atoms are marked (s) and the layer's (l), and z is from the slab's highest atom under the layer alone. Atoms count as bonded within 1.22 times the sum of their covalent radii plus 0.1 Å, and hollows of different stacking aren't told apart. Wavenumbers are with the slab held still, so by the reduced mass the stretch of a bond to one of its atoms is too low, by up to about half where that atom is much the lighter. The layer is held still too, so the stretch of a heavy atom's bond to one of its light atoms can be several times too low. The layer's copies are spectators, and whatever the equation names is added to them. Every structure has that same count, which stay whole on the slab but are arranged anew, and its energy is taken against the layer alone, as its own search arranged it, which needn't be the lowest way. What is added can squeeze the spectators into the rest of a small cell, which can cost more than on a wide face at this coverage. Only a metal atom that is added, bare or in a complex, may bond to spectators, and not if one of its ligands is their like. Any other bond to one counts as another species, and so as another step. Whether such a layer would form, or last at a process's temperature, isn't tested here.", "the_layer_alone_in_rev-vdW-DF2": {"copies_by_their_bonds": {"C to 3 Rh": 9, "C to 1 Rh": 3}}, "known_errors": ["Against 9 binding energies of H, O and small molecules on Ru, Rh and Ir, derived from measurements, the mean absolute error was 0.33 eV (29% of the mean size) in rev-vdW-DF2, 0.49 (43%) in r²SCAN+rVV10, 0.33 (29%) in optB88-vdW and 0.29 (25%) in RPBE. In rev-vdW-DF2, all of them were too strong. RPBE's error is mostly that of NH₃ and two alkanes, which it binds too weakly or not at all. In rev-vdW-DF2, 7 differences between them of over 0.2 eV (0.61 on average) were 25% off, and 100% had the right sign. So rev-vdW-DF2 missed our pass mark (0.2 eV and 25%, with differences under 50% off and 85% right in sign). Trends between faces are barely tested. No measured case had a halogen, a precursor or a large ligand, or was on Mo or a compound.", "In all 26 whole reactions that were checked against tabulated enthalpies (of metal halides, carbonyls and RuO₄), all four methods put the way from the gaseous precursor to the film too far uphill, by a mean 1.6 to 1.9 eV a molecule (47% to 57% of the mean size). Their spread doesn't show this error, and how it's shared among the steps is unknown.", "That check is of clean faces. Among spectators only two values were checked, water's binding among O on Ru and CO's barrier to burning among O on Rh (with 0.44 of a layer, against the measured 0.5), and the mean absolute error was 0.18 eV (20% of the mean size) in rev-vdW-DF2, 0.33 (37%) in r²SCAN+rVV10, 0.18 (21%) in optB88-vdW and 0.27 (30%) in RPBE. These are too few for a pass.", "A lower arrangement may exist. A fragment that is no step's reactant has seldom had such a start.", "Of 161 random states and tops on covered faces, a search twice as long from another seed found one lower by over 0.1 eV for 29 (18%), by 1.12 eV at most, and only a higher one for 25. It found one for 1 of the 2 that had none.", "In 14 random cases with no spin in the narrower cells, VASP's r²SCAN+rVV10 gave the saddles' heights over their two ends within 0.008 eV of this program's on average (1.0% of their mean size), and 0.04 eV at worst."], "search": "The learned potential PET-MAD relaxed 56 starts, and then 32 changes to the lowest. The starts brought the free molecule down onto the layer or into a hole in it, or took its poses from the clean face, so a lower form may lie behind a barrier. One more had DFT's state on the clean face, held while the spectators settled. Some were set aside, as it broke up (5 starts). Another learned potential relaxed the lowest again. DFT relaxed 6 of the proposed structures. The given state is from one that was taken from the path of a step.", "reaction": "Rh(CH2CHCHCH2)Cp(g) → Rh(CH2CHCHCH2)(Cp)*", "its_energy_eV": {"covered": {"rev-vdW-DF2": -2.52, "r²SCAN+rVV10": -3.16, "optB88-vdW": -2.47, "RPBE": 1.17, "range": "4.33 eV, 186% of their mean size (0.69 eV without RPBE)", "signs": "differ, but only by RPBE's"}, "clean": {"rev-vdW-DF2": -2.83, "r²SCAN+rVV10": -3.29, "optB88-vdW": -2.8, "RPBE": -0.57}}, "rise_from_the_clean_face_eV": {"rev-vdW-DF2": 0.32, "r²SCAN+rVV10": 0.13, "optB88-vdW": 0.34, "RPBE": 1.74, "range": "1.61 eV, 255% of their mean size (0.21 eV without RPBE)", "signs": "agree"}, "entrance": "PET-MAD pressed the molecule through the layer onto the slab and lifted it off in several ways, and DFT relaxed only the highest point of the lowest one or two, with the height of its centre held and springs that keep its bonds from stretching far, which can raise it. A point whose layer then moved by over 0.8 Å is passed over, so the easiest way in may be lower. It lay 2.6 Å from the slab, and at -0.38 eV against the free molecule in rev-vdW-DF2. So no clear barrier over the gas was seen, but the potential may hide one further in. The layer moved by up to 0.5 Å in that relaxation, so a point further in may lie higher.", "in_rev-vdW-DF2": {"bonded": "Rh to 3 Rh; C to 1 Rh (×5)", "bonded_on_the_clean_face": "Rh to 3 Rh; C to 1 Rh (×5)", "bonds_to_the_slab_Å": {"Rh1–Rh(s)": [2.59, 2.76, 2.83], "C12–Rh(s)": [2.18], "C14–Rh(s)": [2.13], "C16–Rh(s)": [2.17], "C18–Rh(s)": [2.22], "C20–Rh(s)": [2.29]}, "own_bonds_Å": {"Rh1–C2": 2.2, "Rh1–C5": 2.16, "C2–C5": 1.41, "Rh1–C7": 2.15, "C5–C7": 1.43, "Rh1–C9": 2.15, "C7–C9": 1.42, "Rh1–C14": 2.52, "C12–C14": 1.49, "Rh1–H15": 1.93, "C14–C16": 1.49, "C16–C18": 1.43, "C12–C20": 1.43, "C18–C20": 1.47}, "bader_charge_e": 0.66, "bader_charges_e": {"Rh1": 0.36, "C2": -0.09, "C5": -0.04, "C7": -0.04, "C9": -0.06, "C12": -0.08, "C14": -0.13, "C16": -0.09, "C18": -0.09, "C20": -0.09}, "work_function_eV": {"the_layer_alone": 6.87, "with_it": 5.79}, "wavenumbers_cm-1": "55 86 110 122 146 159 165 174 195 289 307 349 357 364 382 437 452 556 570 607 740 749 754 759 814 842 854 875 897 924 930 943 946 976 985 987 1016 1040 1055 1061 1100 1169 1175 1211 1242 1308 1337 1355 1361 1420 1469 1478 2551 3039 3052 3096 3100 3112 3121 3130 3143 3147 3173", "to_the_nearest_spectators_Å": ["H6–O(l) 2.15", "H10–O(l) 2.20", "H3–O(l) 2.21"], "structure_Å": "Rh1 0.00 0.00 2.15; C2 0.92 0.67 4.04; H3 1.95 1.02 4.01; H4 0.72 -0.16 4.72; C5 -0.10 1.56 3.65; H6 0.13 2.59 3.38; C7 -1.40 1.03 3.41; H8 -2.18 1.67 3.00; C9 -1.57 -0.37 3.56; H10 -2.48 -0.84 3.19; H11 -1.09 -0.91 4.38; C12 3.20 -1.16 2.06; H13 3.42 -0.19 2.49; C14 1.83 -1.72 1.99; H15 1.12 -1.42 2.82; C16 1.99 -3.20 1.98; H17 1.22 -3.86 2.37; C18 3.39 -3.51 2.01; H19 3.80 -4.45 2.38; C20 4.14 -2.25 2.05; H21 5.15 -2.18 2.45; Rh(s) 1.25 -1.20 0.00; Rh(s) -0.16 1.14 -0.16; Rh(s) -1.41 -1.20 0.02; Rh(s) 3.91 -1.24 0.01; Rh(s) 2.59 -3.60 -0.06; O(l) 0.41 4.60 2.65; O(l) -4.19 0.36 2.53; O(l) 2.54 2.57 2.55"}, "doubts": ["Some of these results are doubtful; see the notes after them."], "notes_on_the_results": {"doubts": ["Rh(CH2CHCHCH2)(Cp)* has a ring that lies on the surface, and holds its Rh by only one carbon, so it's well on the way to splitting.", "Rh(CH2CHCHCH2)(Cp)* on the clean face has a ring that lies on the slab, and holds its Rh by only one carbon, so it's well on the way to splitting.", "In rev-vdW-DF2 2 of 5 starts of Rh(CH2CHCHCH2)(Cp)* on the clean face didn't stay as they were. The lowest of those became Rh(CH2CHCHCH2)* + (Cp)*, 0.44 eV below the given state, which may be short-lived."]}, "run_times": ["a search for a fragment's layers with the learned potential PET-MAD (162 atoms): 3,281 s on 16 vCPUs (AMD EPYC).", "anneals by molecular dynamics, and relaxations with a learned potential, and not DFT (124 atoms): 139 s on one shared H100.", "relaxations with a learned potential, and not DFT, 2 runs (124 to 145 atoms): 2 s each on one shared H100.", "rev-vdW-DF2 relaxation of a slab in our DFT code, 10 runs (124 to 145 atoms): 182 to 1,565 s each on 16 vCPUs (AMD EPYC, Intel Xeon).", "rev-vdW-DF2 single point on a slab in our DFT code, with a search for lower electronic states, 4 runs (124 to 145 atoms): 228 to 2,929 s each on 16 vCPUs (Intel Xeon).", "a search for a fragment's poses with the learned potential PET-MAD (121 atoms): 1,165 s on 16 vCPUs (AMD EPYC).", "a search for a fragment's poses among spectators with the learned potential PET-MAD (145 atoms): 1,540 s on 16 vCPUs (Intel Xeon).", "a search for spectators' places around a held fragment with the learned potential PET-MAD (145 atoms): 209 s on 16 vCPUs (AMD EPYC).", "r²SCAN+rVV10 single point on a slab in our DFT code, with a search for lower electronic states, 3 runs (124 to 145 atoms): 471 to 1,391 s each on 16 vCPUs (AMD EPYC, Intel Xeon).", "optB88-vdW single point on a slab in our DFT code, with a search for lower electronic states, 3 runs (124 to 145 atoms): 138 to 519 s each on 16 vCPUs (AMD EPYC, Intel Xeon).", "RPBE single point on a slab in our DFT code, with a search for lower electronic states, 3 runs (124 to 145 atoms): 113 to 138 s each on 16 vCPUs (AMD EPYC, Intel Xeon).", "a run of our DFT code that needed more memory (145 atoms): 1,043 s on 16 vCPUs (Intel Xeon).", "rev-vdW-DF2 single point on a slab in our DFT code, with a search for lower electronic states (145 atoms): 486 s on 32 vCPUs (AMD EPYC).", "rev-vdW-DF2 force constants of an adsorbate by finite differences in our DFT code, 4 runs (145 atoms): 1,274 to 3,081 s each on 16 vCPUs (AMD EPYC, Intel Xeon).", "rev-vdW-DF2 relaxation with a molecule's height held in our DFT code, with the learned potential PET-MAD choosing the steps, 2 runs (145 atoms): 1,127 to 1,937 s each on 16 vCPUs (Intel Xeon)."]}